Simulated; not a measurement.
{"formula": "TiVCr", "space_group": "Amm2", "property": "magnetic ground state among collinear orders", "method": {"name": "r²SCAN", "program": "dft", "known_error": "On metals of V to Ni other than oxides and halides in our tests, it told rightly whether a magnet has a net moment or is an antiferromagnet in 82 of 96, made strong magnets' net moments 14% too large on average, and gave moments to 13 of 22 that have no magnetic order. Its competing phases and elements may have used any of our builds. Put on one zero, their energies agreed within 0.13 meV per atom in nine of ten, but about one magnetic run in fifty ended in another state."}, "notes": ["The moments are spins alone, and a site's is that within a sphere whose radius is about 0.4 of its atom's shortest bond.", "A label such as Ti2 counts that element's sites, in the structure's order.", "r²SCAN puts the magnetic metals Cr, Fe and Co too low in energy beside many of their compounds, so one that has been made can seem unstable, most of all where that element is among its competing phases.", "Plain r²SCAN's moments in the antiferromagnetic metals that we tested were about right where the measured ones are large, but 1 to 2 μB too high where those are about 2 μB or less. Plain r²SCAN also gives moments, small or large, to many metals that have no magnetic order."], "caution": "Some of these results are doubtful; see the notes after them.", "structure": {"cell": {"a": 7.729, "b": 5.001, "c": 8.739}, "sites": [["Ti", "4c", 0.1927, 0, 0], ["Ti", "4c", 0.3162, 0, 0.3324], ["V", "2a", 0, 0, 0.4974], ["V", "2b", 0.5, 0, 0.836], ["V", "4d", 0, 0.2473, 0.2499], ["Cr", "4c", 0.256, 0, 0.6633], ["Cr", "4e", 0.5, 0.2443, 0.0802]], "relaxed_in": "r²SCAN", "starting_structure": "a guess, made by putting other elements into another crystal's structure, and relaxing or resizing it with learned potentials"}, "values": {"magnetic_order": "antiferromagnetic", "kind_of_order_is_decided_in_this_method": false, "net_moment_μB_per_formula_unit": 0.0, "site_moments_μB": {"Ti2": [0.13, -0.13], "V1": [0.29, -0.29], "V2": [0.05, -0.05], "V3": [0.24, -0.24, 0.2, -0.2], "Cr1": [0.72, -0.72], "Cr2": [0.99, -0.99, 0.89, -0.89]}, "list_of_orders": [{"order": "the ground state's order (spins opposed in all of the Cr1–Cr2 pairs at 2.38 Å)", "energy_meV_per_magnetic_atom": -0.7}, {"order": "no moments", "energy_meV_per_magnetic_atom": 0}]}, "ground_state": {"method": "r²SCAN", "program": "dft", "energy_above_hull_meV_per_atom": 83}, "notes_on_the_results": {"notes": ["By their coarse meshes of k-points, the list's energies can be several meV off.", "The magnetic order is undecided, since the lowest states are too close to rank with confidence. The values are for one of them. Spins are opposed in all of the Cr1–Cr2 pairs at 2.39 Å and in all of the Cr2–Cr2 pairs at 2.44 Å. DFT often gives a metal weak moments that the real one lacks, so this one's may not be real.", "This is the lowest state found from 24 collinear starts. The list's distances and energies, per Cr, are from rougher runs with fewer k-points, on the structure relaxed from parallel spins. With the two compared states relaxed and with the full k-points, this state lies 1.1 meV per Cr below the state without moments."]}}